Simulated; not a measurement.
{"formula": "BaCu5Si2", "space_group": "Immm", "property": "electric field gradients and quadrupole couplings", "method": {"name": "r²SCAN", "program": "dft", "known_error": "In our tests on 74 crystals, 83 quadrupole couplings of various elements lay typically 10% from the measured ones, and within 25% four times in five, though small ones can be far off."}, "notes": ["The gradients are for atoms at rest. Vzz is the tensor's principal value of largest size. A coupling is the size of eQVzz/h, for the isotope's tabulated quadrupole moment Q (Stone, IAEA, INDC(NDS)-0833, 2021). A site's number counts its element's sites in the structure's order."], "caution": "Some of these results are doubtful; see the notes after them.", "structure": {"cell": {"a": 4.055, "b": 6.799, "c": 10.04}, "sites": [["Ba", "2a", 0, 0, 0], ["Cu", "2d", 0.5, 0, 0.5], ["Cu", "8l", 0, 0.1784, 0.3171], ["Si", "4j", 0.5, 0, 0.2701]], "relaxed_in": "r²SCAN", "starting_structure": "a calculated one from the Alexandria database"}, "values": {"sites": {"Ba": {"Vzz_1e21_V_per_m2": -11.1, "asymmetry": 0.16, "isotope": "137Ba", "quadrupole_coupling_size_MHz": 63.4, "highest_NQR_line_MHz": 31.8}, "Cu1": {"Vzz_1e21_V_per_m2": 6.16, "asymmetry": 0.98, "isotope": "63Cu", "quadrupole_coupling_size_MHz": 32.8, "highest_NQR_line_MHz": 18.8}, "Cu2": {"Vzz_1e21_V_per_m2": 4.32, "asymmetry": 0.53, "Vzz_axis": "at 78° to its shortest bond (to Si)", "isotope": "63Cu", "quadrupole_coupling_size_MHz": 23.0, "highest_NQR_line_MHz": 12.0}, "Si": {"Vzz_1e21_V_per_m2": -1.1, "asymmetry": 0.17}}}, "ground_state": {"method": "r²SCAN", "program": "dft", "energy_above_hull_meV_per_atom": 89, "magnetic_order": "none"}, "notes_on_the_results": {"notes": ["By Löwdin's projections, Cu1's d orbitals hold 9.77 electrons, and dxy + dx²−y² − (dxz + dyz)/2 − dz² is −0.04, with z along the axis of Vzz; Cu2's d orbitals hold 9.74 electrons, and dxy + dx²−y² − (dxz + dyz)/2 − dz² is −0.08, with z along the axis of Vzz. These counts move charge from anions to cations, so they compare only between sites with like neighbours, and to about 0.03 electron. A positive imbalance makes Vzz more positive, but uneven p orbitals, which aren't counted, often outweigh it.", "At Ba and Si, a coarser mesh of k-points may change the gradient by up to a quarter, or by 0.04 × 10²¹ V/m² where it is small.", "Where the asymmetry is near 1, Vzz's sign and axis say little."]}, "run_times": {"this_property": ["r²SCAN single point with electric field gradients, 2 runs (8 atoms): 14 s (1,536 k-points) and 23 s (2,880 k-points) on 16 vCPUs (AMD EPYC).", "r²SCAN single point (8 atoms, 640 k-points): 31 s on 4 vCPUs (AMD EPYC).", "Together these used 12 vCPU-minutes."]}}